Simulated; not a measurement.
{"formula": "BaLa2O4", "space_group": "Fd-3m", "property": "Seebeck coefficient against doping and temperature", "of": {"carriers": "electrons"}, "method": {"name": "Boltzmann equation at a constant relaxation time, on r²SCAN's bands with spin–orbit coupling", "program": "The DFT code and BoltzTraP2 26.3.1", "known_error": "In our only tests with gaps over 1 eV in r²SCAN, on three oxides and TiCoSb, whose gaps reach 2.2 eV, it fell short of all 14 measured coefficients, typically by a third."}, "notes": ["BoltzTraP2 interpolated the bands from 30 k-points that symmetry leaves distinct, and misses further points near the edges by about 5 meV.", "Each mass is that of one parabolic band with as many electrons and the same conductivity or Seebeck coefficient.", "While one sign of carrier conducts, the coefficient depends on how the relaxation time changes with energy, and not on its length. The second set of values has scattering in proportion to the density of states, which in doped crystals missed measurements by more, nearly always falling short, and sometimes had the wrong sign.", "Doping only moves the Fermi level in the static crystal's bands, which is crude at 10²¹ per cm³. Phonon drag and polarons are left out, and whether the crystal can be so doped or so heated isn't calculated.", "The remaining notes are on the crystal's structure and ground state.", "The gap in r²SCAN is typically 20 to 30% too narrow, by our tests."], "caution": "The crystal's structure or ground state is in some doubt; see the notes after the results.", "structure": {"origin_choice": 2, "cell": {"a": 10.492}, "sites": [["Ba", "8a", 0.125, 0.125, 0.125], ["La", "16d", 0.5, 0.5, 0.5], ["O", "32e", 0.2679, 0.2679, 0.2679]], "relaxed_in": "r²SCAN", "starting_structure": "a calculated one from the Materials Project"}, "values": {"net_doping_per_cm3": [1e+18, 1e+19, 1e+20, 1e+21], "seebeck_coefficient_microvolt_per_K": {"300 K": [-411, -220, -74, -44], "600 K": [-512, -317, -151, -84], "900 K": [-594, -398, -222, -117]}, "seebeck_coefficient_with_scattering_by_density_of_states_microvolt_per_K": {"300 K": [-359, -173, -40, -13], "600 K": [-446, -252, -78, -14], "900 K": [-501, -304, -120, -22]}, "conductivity_over_relaxation_time_1e18_per_ohm_m_s": {"300 K": [0.051, 0.51, 4.6, 32], "600 K": [0.047, 0.47, 4.3, 32], "900 K": [0.042, 0.42, 3.9, 31]}, "fermi_level_above_the_conduction_band_bottom_eV": {"300 K": [-0.06, 0.01, 0.14, 0.4], "600 K": [-0.17, -0.05, 0.11, 0.38], "900 K": [-0.32, -0.14, 0.06, 0.36]}, "conductivity_mass_in_electron_masses": {"300 K": [0.55, 0.56, 0.61, 0.88], "600 K": [0.6, 0.6, 0.65, 0.89], "900 K": [0.67, 0.67, 0.72, 0.92]}, "seebeck_mass_in_electron_masses": {"300 K": [0.53, 0.53, 0.55, 1.5], "600 K": [0.58, 0.58, 0.66, 1.5], "900 K": [0.73, 0.74, 0.83, 1.5]}, "highest_power_factor_over_relaxation_time_1e10_W_per_m_K2_s": {"300 K": 6.3, "600 K": 22, "900 K": 42}, "doping_at_that_power_factor_per_cm3": {"300 K": 1e+21, "600 K": 1e+21, "900 K": 1e+21}, "seebeck_coefficient_at_that_power_factor_microvolt_per_K": {"300 K": -44, "600 K": -84, "900 K": -117}, "with_a_coefficient_of_at_least_100_microvolt_per_K": {"highest_power_factor_over_relaxation_time_1e10_W_per_m_K2_s": {"300 K": 2.9, "600 K": 18}, "doping_at_that_power_factor_per_cm3": {"300 K": 3e+19, "600 K": 5e+20}, "seebeck_coefficient_at_that_power_factor_microvolt_per_K": {"300 K": -137, "600 K": -100}}, "gap_of_these_bands_eV": 3.92}, "ground_state": {"method": "r²SCAN", "program": "dft", "energy_above_hull_meV_per_atom": 22, "magnetic_order": "none"}, "notes_on_the_results": {"notes": ["The bands have a gap of 3.92 eV, against a gap of 3.95 eV without spin–orbit coupling. r²SCAN puts empty f bands too low and filled ones too high, so these results would be unreliable if the narrow f bands of La lay near a band edge, which this calculation doesn't tell.", "Within 0.3 eV of their bottom, the conduction bands have minima at Γ (one valley) and at Γ (one valley, shared by 2 bands, 0.26 eV higher).", "The highest power factor is sought among the dopings of 10¹⁷ to 10²¹ per cm³ that give the coefficient the carriers' own sign, and leave the Fermi level within 0.5 eV of the gap. At 300, 600 and 900 K it is still rising at one of those limits. At 300 and 600 K its coefficient is under 100 μV/K in size, so the carriers' own conduction of heat would leave a poor thermoelectric.", "The remaining notes are on the crystal's structure and ground state.", "The crystal lies 22 meV per atom above another structure of this formula, one from the Materials Project in space group Pnma."]}, "run_times": {"this_property": ["r²SCAN+SOC single point with band energies, 3 runs (14 atoms, 3×3×3 k-mesh): from 9 s (bands at 10 k-points) to 18 s (bands at 38 k-points) on 16 vCPUs (AMD EPYC), summing to 37 s.", "BoltzTraP2, band interpolation and Boltzmann transport (14 atoms, 19 bands, 30 irreducible k-points): 5 s on 4 vCPUs (AMD EPYC).", "BoltzTraP2, band interpolation and search for valleys (14 atoms, 19 bands, 30 irreducible k-points): 3 s on 4 vCPUs (AMD EPYC).", "Together these used 10 vCPU-minutes."]}}